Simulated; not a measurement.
{"formula": "Na2FePdO4", "space_group": "P2/m", "property": "orbital make-up of the electronic states", "method": {"name": "r²SCAN+U (U = 2.5 eV on Fe), with Löwdin's projections of the states", "program": "our DFT code", "known_error": "In our tests on eleven compounds of Cr to Ni, VASP's U, which acts on other orbitals than our DFT code's, gave the d states 1 to 9 points more of the valence edge, in one made the lowest empty state another band's, and moved the d states' centre up by up to 0.4 eV and the anion's p down by up to 0.6 in the five where those were compared, while another choice of orbitals often changes a share by 10 to 60% of itself."}, "notes": ["Our DFT code projects the states on free atoms' orbitals, made orthogonal by Löwdin's method, and our own script averages over energy, so counts and shares are approximate.", "A shell's centre is the mean energy of the middle 80% of its filled states, over all its element's atoms, and its marks are the means around their 10% and 90% points. Its count includes its share of the bonds, so a formally empty shell has one too.", "What a shell has below the lowest energy that is counted, as in the 2s bands of N, O and F, is left out, so its count can be short.", "Energies are from the Fermi level, and states are counted down to −12 eV. A shell may have gaps between its marks, so its centre is a mean and needn't be a level. Weight in a distant band can pull a mark far out, and the centre too.", "The U lowers the filled states of the shell that it acts on and raises the empty ones, so these figures depend on its size.", "Densities of states are of both spins, and are converged to about 5%, except beside narrow peaks and in dips. Those at the Fermi level are averaged over about 0.1 eV, so beside a steep edge they take in its tail.", "The rest of the states lies in shells that aren't named, such as most elements' outer s, or in no orbital, as between the atoms. Most metals' empty p shells aren't projected on, so their neighbours' counts and shares take in part of that weight.", "The remaining notes are on the crystal's structure and ground state.", "r²SCAN+U can choose the wrong magnetic order, or give one to a crystal that really has none."], "caution": "The crystal's structure or ground state is in some doubt; see the notes after the results.", "values": {"filled_shells": {"Fe 3d": {"electrons_per_atom": 5.7, "centre_eV": -7.05, "lower_mark_eV": -8.2, "upper_mark_eV": -3.2}, "Pd 4d": {"electrons_per_atom": 8.2, "centre_eV": -3.96, "lower_mark_eV": -6.4, "upper_mark_eV": -1.6}, "O 2p": {"electrons_per_atom": 5.1, "centre_eV": -4.15, "lower_mark_eV": -6.5, "upper_mark_eV": -1.9}}, "states_at_the_fermi_level_per_eV_per_atom": 0.038, "mean_states_per_eV_per_atom_in_ranges_from_the_fermi_level": {"−1.5 to 0 eV": 0.12, "−0.3 to 0 eV": 0.076, "0 to 0.3 eV": 0.034, "0 to 1.5 eV": 0.48}, "shares_at_the_fermi_level_percent": {"O 2p": 50, "Pd 4d": 41, "Fe 3d": 2, "the rest": 7}, "states_at_the_fermi_level_per_eV_per_atom_of_its_element": {"Fe 3d": 0.005, "Pd 4d": 0.13, "O 2p": 0.038}}, "structure": {"cell": {"a": 5.283, "b": 3.141, "c": 5.536, "beta": 107.13}, "sites": [["Na", "1a", 0, 0, 0], ["Na", "1e", 0.5, 0.5, 0], ["Fe", "1f", 0, 0.5, 0.5], ["Pd", "1g", 0.5, 0, 0.5], ["O", "2m", 0.2349, 0, 0.7013], ["O", "2n", 0.2459, 0.5, 0.2883]], "relaxed_in": "r²SCAN+U (U = 2.5 eV on Fe)", "starting_structure": "a calculated one from the Alexandria database"}, "ground_state": {"method": "r²SCAN+U", "program": "our DFT code", "energy_above_hull_meV_per_atom": 66, "magnetic_order": "antiferromagnetic", "kind_of_order_is_decided_in_this_method": false}, "notes_on_the_results": {"notes": ["Within 1.5 eV of the Fermi level the density of states, per eV and atom and averaged over about 0.1 eV, is highest (1.25) at +1.35 eV. Unaveraged, it is under 0.002, as in a gap or a very light band, from about −1.12 to −0.67 eV.", "The remaining notes are on the crystal's structure and ground state.", "The magnetic order is undecided, since the lowest states are too close to rank with confidence.", "The electrons with a U may settle in several states, and this is the lowest that a search found in this cell.", "The crystal comes out as a metal with its U, which suits insulators: a U favours moments, and an order of charges or orbitals that would open a gap can be missed."]}, "run_times": {"this_property": ["Our DFT code, r²SCAN+U single point with density of states (16 atoms, 308 k-points, 1,911-point k-mesh for the density of states, spin-polarised): 80 s on 16 vCPUs (Intel Xeon)."]}}